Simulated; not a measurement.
{"formula": "Ba4Zn4N", "space_group": "I4/mmm", "property": "electric field gradients and quadrupole couplings", "method": {"name": "r²SCAN", "program": "dft", "known_error": "In our tests on 74 crystals, 83 quadrupole couplings of various elements lay typically 10% from the measured ones, and within 25% four times in five, though small ones can be far off."}, "notes": ["The gradients are for atoms at rest. Vzz is the tensor's principal value of largest size. A coupling is the size of eQVzz/h, for the isotope's tabulated quadrupole moment Q (Stone, IAEA, INDC(NDS)-0833, 2021). A site's number counts its element's sites in the structure's order."], "caution": "Some of these results are doubtful; see the notes after them.", "structure": {"cell": {"a": 7.911, "c": 8.689}, "sites": [["Ba", "8h", 0.2486, 0.2486, 0], ["Zn", "4d", 0, 0.5, 0.25], ["Zn", "4e", 0, 0, 0.2249], ["N", "2a", 0, 0, 0]], "relaxed_in": "r²SCAN", "starting_structure": "a calculated one, made by putting other elements into a structure from the Materials Project or the Crystallography Open Database and relaxing it with the learned potential PET-OMat"}, "values": {"sites": {"Ba": {"Vzz_1e21_V_per_m2": -11.5, "asymmetry": 0.48, "isotope": "137Ba", "quadrupole_coupling_size_MHz": 65.7, "highest_NQR_line_MHz": 34.1}, "Zn1": {"Vzz_1e21_V_per_m2": -1.11, "asymmetry": 0.0, "isotope": "67Zn", "quadrupole_coupling_size_MHz": 3.28, "highest_NQR_line_MHz": 0.985}, "Zn2": {"Vzz_1e21_V_per_m2": -14.4, "asymmetry": 0.0, "isotope": "67Zn", "quadrupole_coupling_size_MHz": 42.4, "highest_NQR_line_MHz": 12.7}, "N": {"Vzz_1e21_V_per_m2": 1.93, "asymmetry": 0.0, "Vzz_axis": "along c (towards a neighbouring Zn)", "isotope": "14N", "quadrupole_coupling_size_MHz": 0.956, "highest_NQR_line_MHz": 0.717}}}, "ground_state": {"method": "r²SCAN", "program": "dft", "energy_above_hull_meV_per_atom": 79, "magnetic_order": "none"}, "notes_on_the_results": {"notes": ["By Löwdin's projections, N's p orbital along the axis of Vzz holds 1.53 electrons, and the two across it 1.49 each on average. These counts move charge from anions to cations, so they compare only between sites with like neighbours, and to about 0.03 electron. In our tests an imbalance of under 0.2 electron followed the gradient poorly.", "At Ba, Zn1 and Zn2, a coarser mesh of k-points may change the gradient by up to a quarter, or by 0.04 × 10²¹ V/m² where it is small."]}, "run_times": {"this_property": ["r²SCAN single point with electric field gradients (9 atoms, 1,536 k-points): 24 s on 16 vCPUs (AMD EPYC).", "r²SCAN single point with electric field gradients (9 atoms, 9×9×9 k-mesh): 28 s on 4 vCPUs (AMD EPYC).", "r²SCAN single point (9 atoms, 7×7×7 k-mesh): 23 s on 4 vCPUs (AMD EPYC).", "Together these used 9.8 vCPU-minutes."]}}